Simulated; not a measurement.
{"formula": "Cs3NpS4", "space_group": "Cmmm", "property": "refractive index and optical absorption", "method": {"name": "r²SCAN+rVV10 by independent particles, moved to HSE06's gap, without excitons, local fields, phonons or spin–orbit coupling", "program": "dft", "known_error": "We have no test on magnets, and in our tests on 54 other crystals with direct gaps over 1.2 eV, it missed the refractive index measured below the gap by 3% on average."}, "notes": ["In a magnet one shift for all transitions is crude, and those within an ion's own shell, which colour many such crystals, are missing. Its magnetic order, with its orbitals, has less symmetry than the given structure, and so adds to any difference between polarisations. Domains, or warmth, would average that part out. With Np, spin–orbit coupling could lower the edge by anything from almost nothing to about 1.2 eV, and no value from this spectrum is corrected for that. If p, d or f levels of Np form a band edge, spin–orbit coupling mixes them, which can brighten a weak or forbidden transition, though not one that parity forbids, and can shrink the spread between polarisations. r²SCAN+rVV10 misplaces the f levels of Np, so the transitions from or to them are unreliable.", "Spin–orbit coupling, which is left out, splits a partly filled f shell, and may change the gap and this spectrum markedly.", "The onsets share the error of HSE06's gap. We have no test on such magnets, and in our tests on four magnetic dioxides of actinides HSE06 missed the measured gap by 0.3 eV on average.", "The remaining notes are on the crystal's structure and ground state.", "A partly filled 5f shell has several states in r²SCAN, and a calculation can end in one that is up to 0.1 eV per atom above the lowest, with another gap and another ranking of the magnetic orders.", "The ground state's moments on neptunium are the spins alone, without the orbital moments that spin–orbit coupling brings. The real moments on neptunium, and their order, may be quite different, or they may vanish.", "r²SCAN puts the filled 5f levels of neptunium too high and the empty ones too low, so the real gap may be much wider than r²SCAN's.", "r²SCAN+rVV10 can choose the wrong magnetic order, or give one to a crystal that really has none."], "caution": "Some of these results are doubtful; see the notes after them.", "structure": {"cell": {"a": 9.516, "b": 13.71, "c": 4.236}, "sites": [["Cs", "2a", 0, 0, 0], ["Cs", "4f", 0.25, 0.25, 0.5], ["Np", "2b", 0.5, 0, 0], ["S", "4h", 0.3106, 0, 0.5], ["S", "4i", 0, 0.3189, 0]], "relaxed_in": "r²SCAN+rVV10", "starting_structure": "a calculated one from the Alexandria database"}, "values": {"refractive_index_at_long_wavelengths": 2.25, "electronic_permittivity": 5.06, "refractive_index_at_589_nm": 2.13, "refractive_index_at_589_nm_by_polarisation": {"along a": 2.38, "along b": 2.65, "along c": 1.37}, "birefringence_at_long_wavelengths": 0.28, "birefringence_at_589_nm": 1.295, "abbe_number": null, "onset_of_direct_absorption_at_1_per_μm_eV": 1.7, "onset_above_band_gap_eV": 0.27, "onset_of_direct_absorption_at_10_per_μm_eV": 1.91, "direct_absorption_at_589_nm_per_μm": 13, "efficiency_of_an_ideal_solar_cell_0.5_μm_thick_by_direct_absorption_percent": 24.1}, "ground_state": {"method": "r²SCAN+rVV10", "program": "dft", "energy_above_hull_meV_per_atom": 78, "magnetic_order": "antiferromagnetic", "kind_of_order_is_decided_in_this_method": false}, "notes_on_the_results": {"notes": ["Every transition is moved up by 0.63 eV, which makes the least direct gap 1.48 eV, as in HSE06. The band gap in HSE06 is 1.43 eV, and without phonons nothing is absorbed between the two.", "The transition across r²SCAN+rVV10's least direct gap is forbidden or nearly so: its Kane energy 2|p|²/m is under 0.01 eV. The first transition at that point whose mean Kane energy is 1 eV or more lies 2.58 eV higher.", "Some polarisation reaches 1 per μm at 1.68 eV, and at 1.90 eV all of them do, a spread of 0.22 eV. By axis, it is first reached at 1.88 eV along a, 1.72 eV along b and 1.68 eV along c.", "Up to 8 eV, the mean ε₂, smoothed by 0.1 eV, has peaks of 3.6 at 2.0 eV, 4.4 at 4.4 eV, 3.6 at 5.6 eV and 4.0 at 7.9 eV.", "Light of 589 nm lies above the direct gap, so the index there is the real part of a complex one, which we haven't tested and which can change fast with the wavelength. The mean index doesn't rise from 656 nm to 486, where it is 3.09 and 2.28, so it has no Abbe number.", "The mean indices, the absorption, its onsets and the efficiency are from n and k averaged over the three principal polarisations, whose permittivities are the eigenvalues of the complex tensor. The electronic permittivity is the mean of those eigenvalues in the static limit, and so needn't be the mean index squared. At 589 nm the three polarisations have indices of 1.37, 2.38 and 2.65, and coefficients 4πk/λ of 22, 4.4 and 12 per μm. Where the polarisations differ much, a real film or powder can be far from their mean, depending on its grains' size and orientation.", "Sunlight (AM1.5G) offers 31.6 mA/cm² above the band gap of 1.43 eV, of which a film 500 nm thick on a mirror, with no reflection at its front, absorbs 23.3. With only the radiative loss of a perfect absorber with that gap, a film's efficiency would be 24.1%.", "The order of its spins splits polarisations that the given structure makes alike, so the spread of the onsets is unsure, and the birefringence may owe something to that order."]}, "run_times": {"this_property": ["HSE06 single point with band energies, with its SCF unconverged, 3 runs (32 atoms, 6 k-points, bands at 9 k-points, spin-polarised): 4.4 to 11 min each on 32 vCPUs (Intel Xeon), summing to 22 min.", "HSE06 single point with band energies (32 atoms, 6 k-points, bands at 9 k-points, spin-polarised): 41 min on 32 vCPUs (Intel Xeon).", "PBEsol+U single point, 2 runs (32 atoms, 4 k-points, spin-polarised): 74 s to 2.1 min each on 4 vCPUs (Intel Xeon).", "PBEsol+U search for the lowest filling of the orbitals (32 atoms, 4 k-points, spin-polarised, light settings): 24 min on 4 vCPUs (Intel Xeon).", "r²SCAN+rVV10 single point with independent-particle optics (32 atoms, 48 k-points, 236 empty bands, k·p interpolation between the k-points, spin-polarised): 59 min on 32 vCPUs (Intel Xeon).", "r²SCAN+rVV10 single point with independent-particle optics (32 atoms, 48 k-points, 1 k-point for the optics, 101 empty bands, spin-polarised): 9.0 min on 16 vCPUs (Intel Xeon).", "Together these used 69 vCPU-hours."]}}